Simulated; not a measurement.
{"formula": "LiTi3Se6", "space_group": "P-3m1", "property": "magnetic ordering temperature, exchange couplings and magnons", "method": {"name": "r²SCAN linear response, with a classical Monte Carlo", "program": "The DFT code and UppASD 6.0.2"}, "notes": ["The spins are turned slightly, with all the electrons free to relax, and the energy is mapped on E = −Σ J e·e over pairs of unit vectors, so a positive J favours parallel spins.", "The Curie–Weiss temperature is much rougher than an ordering temperature, and can have the wrong sign where couplings compete.", "A coupling's neighbours are the number of such pairs that an atom of its first site has, on average.", "An element's sites are numbered as they come in the structure.", "The remaining notes are on the crystal's structure and ground state.", "Without a U, r²SCAN+rVV10 can turn an insulating sulfide or selenide with moments into a metal, as r²SCAN did GaV₄S₈ in our tests, though most such metals had no gap in HSE06 either."], "caution": "Some of these results are doubtful; see the notes after them.", "values": {"curie_temperature_K": 69, "mean_field_temperature_K": 190, "curie_weiss_temperature_K": 190, "model_keeps_the_order": true, "magnon_bandwidth_meV": 404, "mean_spins_with_what_they_induce_μB": {"Ti2": 0.43}, "chief_couplings": [{"pair": "Ti2–Ti2", "distance_Å": 3.58, "neighbours": 6, "J_meV": 9.2}, {"pair": "Ti2–Ti2", "distance_Å": 6.2, "neighbours": 6, "J_meV": -2.7}, {"pair": "Ti2–Ti2", "distance_Å": 7.16, "neighbours": 6, "J_meV": 2.9}, {"pair": "Ti2–Ti2", "distance_Å": 7.47, "neighbours": 6, "J_meV": 0.07}, {"pair": "Ti2–Ti2", "distance_Å": 9.47, "neighbours": 12, "J_meV": -0.9}, {"pair": "Ti2–Ti2", "distance_Å": 10.73, "neighbours": 6, "J_meV": 1.1}, {"pair": "Ti2–Ti2", "distance_Å": 12.9, "neighbours": 12, "J_meV": -0.5}, {"pair": "Ti2–Ti2", "distance_Å": 15.28, "neighbours": 12, "J_meV": 0.0}]}, "structure": {"cell": {"a": 3.578, "c": 18.547}, "sites": [["Li", "1a", 0, 0, 0], ["Ti", "1b", 0, 0, 0.5], ["Ti", "2c", 0, 0, 0.1768], ["Se", "2d", "1/3", "2/3", 0.0911], ["Se", "2d", "1/3", "2/3", 0.4187], ["Se", "2d", "1/3", "2/3", 0.7439]], "relaxed_in": "r²SCAN+rVV10", "starting_structure": "a calculated one from the Materials Project"}, "ground_state": {"method": "r²SCAN+rVV10", "program": "dft", "energy_above_hull_meV_per_atom": 14, "magnetic_order": "ferromagnetic", "kind_of_order_is_decided_in_this_method": false}, "notes_on_the_results": {"notes": ["In this calculation it is a metal.", "All of one atom's couplings add up to: Ti2 +49.0 meV. The model fades them out between 12 and 24 Å, and each sum is of the faded ones, though the chief couplings are given whole.", "In the model this order is stable against every small turn, so no spiral, canting or other order lies lower.", "In one direction its order has next to no stiffness, since its layers or chains are hardly coupled or since couplings cancel, and a lone layer or chain of such spins never quite orders. So the Monte Carlo's figure is only an estimate: the temperature at which the order spreads across the finite sample that was simulated, or across one of its layers. Whether and where the real crystal orders would depend on its anisotropy and on quantum fluctuations, which are left out. Couplings that oppose this order cancel 42% of those that favour it. The Monte Carlo's figure is sensitive to errors in that share.", "The magnons are from linear spin-wave theory without anisotropy, and the stiffness D of ħω = Dq² is 80 meV Å², the geometric mean of three principal values that run from 26 to 140. That is an exchange stiffness A of 0.14 pJ/m. But the long waves depend too much on distant couplings for that to be given as a value. The higher magnons would be broadened by the electrons' spin flips. The model holds these small moments at a fixed size, so its magnons may be far off.", "The response is on a k-mesh of 450 points, with a smearing of 0.1 eV.", "Moments this small change their size as they turn, which the model leaves out, so the temperatures may be wrong by a factor of two or more.", "A metal's distant couplings converge slowly. In our test on 142 metals of up to 16 atoms, by the force theorem, a k-mesh 1.5 times as fine, with the couplings faded out by 36 Å, changed the mean-field temperature by a median 1%. It changed those stiffnesses and magnon speeds that we would give as values by a median 3%, and one in ten by over 14%, and it reversed the order's stability against small turns in 9 of the metals.", "The remaining notes are on the crystal's structure and ground state.", "The crystal's relaxation moved far from the starting structure.", "The crystal lies 14 meV per atom above another structure of this formula, one built by analogy with a form of MnTi₃Se₆, in space group R-3.", "The magnetic order is undecided, since the lowest states are too close to rank with confidence. DFT often gives a metal weak moments that the real one lacks, so this one's may not be real."]}, "run_times": {"this_property": ["r²SCAN single point (10 atoms, 144 k-points, spin-polarised, light settings): 12 s on 4 vCPUs (AMD EPYC).", "r²SCAN single point with exchange couplings (10 atoms, 450 k-points, spin-polarised): 7.2 min on 8 vCPUs (Intel Xeon).", "UppASD, classical Heisenberg Monte Carlo temperature scan with the model's ground state and spin waves (2 spins and 556 couplings per cell, supercells of some thousands of spins): 12 min on 2 vCPUs (AMD EPYC).", "Together these used 83 vCPU-minutes."]}}